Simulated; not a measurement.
{"formula": "CaMgGe2O6", "space_group": "C2/c", "property": "Bader charges", "method": {"name": "r²SCAN, with Bader's analysis of the density", "program": "our DFT code", "known_error": "In our tests on over 100 crystals, our DFT code's and VASP's mean charges of an element differed by 0.01 e in the median, and by about 0.3 e at most, in perchlorates, where our DFT code's match a calculation with all the electrons."}, "notes": ["Sites are numbered by element in the order of the structure's list, and are given only where an element's atoms differ by 0.05 e or more.", "A Bader charge is not an oxidation state: in a salt it's usually smaller, and in an alloy it also counts how the atoms share the space.", "Our own script averages the atoms' charges, and gives any maximum of the density on a bond between two like atoms of a non-metal or metalloid to those atoms.", "The remaining notes are on the crystal's structure and ground state.", "A crystal with this formula and space group has been made, but this one began from another, predicted structure, and needn't have the same arrangement of atoms.", "The gap in r²SCAN is typically 20 to 30% too narrow, by our tests."], "values": {"mean_charges_e": {"Ca": 1.6, "Mg": 1.78, "Ge": 2.45, "O": -1.38}, "charges_of_unlike_sites_e": {"O1": -1.39, "O2": -1.4, "O3": -1.34}, "mean_basin_volumes_Å3": {"Ca": 11.2, "Mg": 5.0, "Ge": 8.0, "O": 15.0}}, "structure": {"cell": {"a": 9.822, "b": 9.624, "c": 5.257, "beta": 99.75}, "sites": [["Ca", "4e", 0, 0.0988, 0.25], ["Mg", "4e", 0, 0.7221, 0.25], ["Ge", "8f", 0.1973, 0.4098, 0.2764], ["O", "8f", 0.1113, 0.2781, 0.1023], ["O", "8f", 0.1238, 0.1036, 0.6614], ["O", "8f", 0.1467, 0.4329, 0.5918]], "relaxed_in": "r²SCAN", "starting_structure": "a calculated one from the Alexandria database"}, "ground_state": {"method": "r²SCAN", "program": "our DFT code", "energy_above_hull_meV_per_atom": 70, "magnetic_order": "none"}, "notes_on_the_results": {"notes": ["The remaining notes are on the crystal's structure and ground state.", "The crystal lies 70 meV per atom above another structure of this formula, one from OQMD in space group C2/c too but with its atoms arranged differently."]}, "run_times": {"this_property": ["Our DFT code, r²SCAN single point with Bader charges (20 atoms, 180 k-points): 11 s on 16 vCPUs (AMD EPYC)."]}}